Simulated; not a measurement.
{"formula": "LaRu2SiP", "space_group": "I4mm", "property": "Mössbauer parameters", "of": {"nucleus": "99Ru"}, "method": {"name": "r²SCAN", "program": "dft", "known_error": "In our tests its isomer shifts missed 11 measured ones by 0.06 mm/s on average, of a range of 1.9."}, "notes": ["The parameters are for atoms at rest. Velocities are for the γ ray of 89.4 keV. The coupling is eQVzz, for the excited level's tabulated quadrupole moment Q of +231 mb (Stone, IAEA, INDC(NDS)-0833, 2021).", "The isomer shift is against Ru metal, from the density at the nucleus by a straight line that is fitted to the measured shifts of 11 sites. Four of those are complex ions, which we calculated in salts of our own choice. We haven't compared this nucleus's calculated couplings with measured ones."], "structure": {"cell": {"a": 4.149, "c": 10.145}, "sites": [["La", "2a", 0, 0, 0], ["Ru", "4b", 0, 0.5, 0.2443], ["Si", "2a", 0, 0, 0.3578], ["P", "2a", 0, 0, 0.6372]], "relaxed_in": "r²SCAN", "starting_structure": "a calculated one from the Open Quantum Materials Database"}, "values": {"sites": {"Ru": {"isomer_shift_mm_per_s": -0.37, "quadrupole_coupling_mm_per_s": 0.21, "Vzz_1e21_V_per_m2": 2.65, "asymmetry": 0.28, "Vzz_axis": "along c"}}}, "ground_state": {"method": "r²SCAN", "program": "dft", "energy_above_hull_meV_per_atom": 0, "magnetic_order": "none"}, "notes_on_the_results": {"notes": ["By Löwdin's projections, Ru's d orbitals hold 7.51 electrons, and dxy + dx²−y² − (dxz + dyz)/2 − dz² is −0.20, with z along the axis of Vzz. These counts move charge from anions to cations, so they compare only between sites with like neighbours, and to about 0.03 electron. A positive imbalance makes Vzz more positive, but uneven p orbitals, which aren't counted, often outweigh it."]}, "run_times": {"this_property": ["r²SCAN single point with electric field gradients, 2 runs (5 atoms): 21 s (2,025 k-points) and 35 s (4,608 k-points) on 4 vCPUs (AMD EPYC).", "r²SCAN single point (5 atoms, 972 k-points): 15 s on 4 vCPUs (AMD EPYC).", "Together these used 4.7 vCPU-minutes."]}}